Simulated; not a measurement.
{"formula": "Na2Re3S6", "space_group": "C2/c", "property": "band gap", "method": {"name": "HSE06, without phonons or spin–orbit coupling, but for the values that name the coupling", "program": "dft", "known_error": "In our tests on 150 semiconductors to which it gave 1 to 4 eV, HSE06 missed the measured gap by 0.3 eV on average, and was up to about 1 eV too narrow in ionic ones."}, "notes": ["The change that spin–orbit coupling makes to the gap is from HSE06 made self-consistent with it.", "In our tests on 16 gaps under 4 eV, HSE06 with the coupling was 0.2 eV narrower than measured on average, and it can be 1 eV narrower in an ionic crystal.", "Coordinates of k are in the reciprocal axes of the conventional cell."], "structure": {"cell": {"a": 15.911, "b": 9.674, "c": 11.563, "beta": 93.12}, "sites": [["Na", "4e", 0, 0.089, 0.25], ["Na", "4e", 0, 0.7163, 0.25], ["Na", "8f", 0.1262, 0.2634, 0.0037], ["Re", "8f", 0.1566, 0.3562, 0.468], ["Re", "8f", 0.2024, 0.1075, 0.4118], ["Re", "8f", 0.2021, 0.1798, 0.6299], ["S", "8f", 0.0331, 0.499, 0.4237], ["S", "8f", 0.0727, 0.1553, 0.5081], ["S", "8f", 0.1345, 0.0891, 0.8021], ["S", "8f", 0.1625, 0.2799, 0.2694], ["S", "8f", 0.1628, 0.4129, 0.6695], ["S", "8f", 0.2523, 0.4554, 0.9316]], "relaxed_in": "r²SCAN", "starting_structure": "a measured one from the Crystallography Open Database"}, "values": {"band_gap_eV": 2.3, "gap_type": "direct", "valence_top_at": "zone-boundary point k = (1, 0, 0)", "conduction_bottom_at": "zone-boundary point k = (1, 0, 0)", "least_direct_gap_eV": 2.3, "band_gap_with_spin_orbit_eV": 2.24, "least_direct_gap_with_spin_orbit_eV": 2.24}, "ground_state": {"method": "r²SCAN", "program": "dft", "energy_above_hull_meV_per_atom": 0, "band_gap_eV": 1.69, "band_gap_with_spin_orbit_eV": 1.65, "magnetic_order": "none"}, "run_times": {"this_property": ["HSE06 single point with band energies, 2 runs (44 atoms): 27 s (9 k-points, bands at 1 k-point) and 53 s (15 k-points, bands at 5 k-points) on 32 vCPUs (AMD EPYC).", "HSE06+SOC single point with band energies (44 atoms, 9 k-points, bands at 1 k-point): 3.2 min on 32 vCPUs (Intel Xeon).", "Together these used 2.4 vCPU-hours."]}}